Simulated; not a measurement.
{"defect": "Si in place of Hf", "place": "6.3 Å into the orthorhombic Hf₀.₅Zr₀.₅O₂ from interface 1, orthorhombic Hf₀.₅Zr₀.₅O₂(100) under amorphous SiO₂", "stack": "orthorhombic Hf₀.₅Zr₀.₅O₂(100) on amorphous SiO₂", "series": ["Si on the Hf site of orthorhombic Hf₀.₅Zr₀.₅O₂ in a stack of orthorhombic Hf₀.₅Zr₀.₅O₂(100) on amorphous SiO₂, by its depth at interface 1, orthorhombic Hf₀.₅Zr₀.₅O₂(100) under amorphous SiO₂"], "model": "The clean cell has 261 atoms and is 11.3 × 11.3 Å in the plane. It repeats 13 Å of orthorhombic Hf₀.₅Zr₀.₅O₂ and 13 Å of amorphous SiO₂, with no vacuum. The periodic stack has 13 Å of orthorhombic Hf₀.₅Zr₀.₅O₂(100), at its own lattice, and 13 Å of amorphous SiO₂, with two abrupt interfaces and no hydrogen. The crystal's longest axis is normal to the interfaces, so it is polarised along them, and not across them. The glass was melted and quenched between the crystal's faces, with springs to keep the crystal whole, on the learned potential NEP89, and then annealed on the learned potential PET-MAD, while a restraint kept the layers from polarising along the normal. This one was chosen from 8 that r²SCAN relaxed, by their energies, gaps, built-in fields and odd coordinations. It was made with Hf, of which Zr then replaced half, in an ordered pattern. r²SCAN aged it by keeping whichever of 252 local disturbances lowered it, and relaxed its atoms and its period. It is one model of many possible local structures.", "method": "Plane-wave PAW DFT in our DFT code, with waves that fade out about a cutoff of 510 eV and end at 561, the one k-point (¼, ¼, ¼) and 0.01 eV of Gaussian smearing. The meta-GGA r²SCAN and the screened hybrid HSE06 each relaxed all the atoms, at a fixed lattice. The learned potential PET-MAD, which knows no charge, relaxed 42 starts near this site and proposed 13 forms. Rough neutral single points, and then the relaxed states' orbitals, suggested which charges could be stable with the Fermi level between about -0.3 and 5.8 eV on HSE06's scale below. No charge past ±4 was tried, nor past ±2 in a cell that differs from the clean one only by an O atom or an added H. r²SCAN relaxed the likeliest forms, and some that were built by rule, with the charge +4, +3, +2, +1, 0, −1 or −2. In each charge that it held, it also relaxed any new form among the lowest two that another learned potential found from those forms and 32 or more distortions. That search had two rounds, whose starts and forms are counted together, repeats included. The second had more and other distortions, and handed up to twice as many forms to r²SCAN. HSE06 relaxed the lowest of them and further starts, with the charge +2, +1, 0, −1 or −2. Each charge's lowest state was then solved again, in every functional, with a free spin and a search for lower electronic states. A charge counts only if it stays at the defect. Its periodic images are removed by this study's own solution of Komsa and Pasquarello's model, with a Gaussian charge and a fitted dipole between layers of calculated permittivity, lined up at the far atoms. As a check, HSE06 relaxed each state again in a cell of twice the area, without that search. A layer's band edges are calculated apart, in the same functional on a k-mesh, and lined up by the potential at its inner atoms. They are the bulk material's, and lack a thin layer's confinement, though a monolayer's are those of the lone sheet. A crystal's have r²SCAN's shift from spin–orbit coupling, which nothing else has, and a glass's lie in the tails of its bands. No energy has vibrations or temperature.", "known_errors": "Against 10 measured levels of dangling bonds at Si and SiC under SiO₂, HSE06 was 0.58 eV off on average (28% of the gap). That failed our check, as it did no better between like cases than predicting no change. On Si its +1/0 levels were on average 0.31 eV too low (28%), and its 0/−1 levels 0.13 eV too high (12%). On SiC those of a C adatom over a second-layer C, which may not be the measured centre, were 2.01 eV too high (62%). Against 46 measured levels of main-group defects in bulk crystals, placed in the middle of such stacks' channels, HSE06 gave a value for 43, and was 0.13 eV off on average (7% of the gap). That missed our marks, but beat predicting no change between like cases. Against 24 measured levels of transition metals placed likewise, HSE06 was 0.18 eV off on average (13% of the gap). That passed our check. Against 9 measured levels in insulators, which are less surely assigned, HSE06 gave a value for 7, and was 0.54 eV off on average (8% of the insulator's calculated gap), mostly too low. That missed our marks, but beat predicting no change between like cases. Against 36 measured valence offsets at insulators, HSE06 was 0.73 eV off on average (36% of their size), mostly too low. That missed our marks, but beat predicting no change between like cases. HSE06's isotropic hyperfine couplings were a median of 22% from 9 measured ones. That missed our marks, but beat predicting no change between like cases. A 4×4 k-mesh moved r²SCAN's formation energies of seven defects by up to 0.03 eV (about 1%) in a stack on Si that is 12 Å wide, and a Si vacancy's by 0.18 eV (about 5%) in one of 11 Å. The search for forms had one round unless the method says two, and it can miss a lower one, above all in a glass. After one round, a harder search put some charge over 0.1 eV lower in r²SCAN in 18 of 70 random defects, by 0.55 eV on average (19% of those formation energies) and up to 1.3. After two, a third round did so in 8 of 50 others, by 0.47 eV on average (23% of those formation energies) and up to 1.0. A state with fewer than two unpaired electrons had our DFT code's light search for lower electronic states, and its standard one lowered none of 180 such states. In 139 defects, VASP's r²SCAN levels on the same structures differed by 0.02 eV on average (0.8% of the first layer's HSE06 gap).", "notes": ["In HSE06's charge +2 the stack's own anions have bonded to each other (O64–O74), which takes two holes. A level that makes such a bond may be the stack's own, and the search reaches it beside only some defects."], "conventions": "Edges, levels and orbitals count from each functional's own valence edge of orthorhombic Hf₀.₅Zr₀.₅O₂, where that layer comes nearest to the defect. A formation energy has the Fermi level there, and exchanges atoms with Si and hcp Hf. A solid element has its r²SCAN structure, a dense k-mesh, and no spin unless it's Cr, Mn, Fe, Co or Ni. A hybrid's energy for a metal is a doubtful zero, as the program often warned there of an unstable state, and its search lowered Co and Ni by 0.1 to 0.3 eV an atom. Atoms keep their numbers in the clean stack. The near atoms' places count from the defect's centre, with z across the layers. Each is at its periodic image nearest that, so a bond may cross the cell's edge. An IAO charge is an atom's charge in our DFT code's intrinsic atomic orbitals. A distortion includes any shift of whole layers against each other, which so small a cell can exaggerate.", "the_site_in_the_clean_stack_in_HSE06": {"atoms": [{"atom": "Hf28", "bonds_angstrom": ["O 2.047", "O 2.093", "O 2.125", "O 2.132", "O 2.153", "O 2.260", "O 2.263"], "iao_charge": 1.54}]}, "band_edges_eV": {"HSE06": {"orthorhombic Hf₀.₅Zr₀.₅O₂": {"valence": 0.0, "conduction": 5.57}, "amorphous SiO₂": {"valence": -0.66, "conduction": 6.82}}, "HISS": {"orthorhombic Hf₀.₅Zr₀.₅O₂": {"valence": 0.0, "conduction": 6.44}, "amorphous SiO₂": {"valence": -0.71, "conduction": 7.83}}, "TASK": {"orthorhombic Hf₀.₅Zr₀.₅O₂": {"valence": 0.0, "conduction": 5.2}, "amorphous SiO₂": {"valence": -0.66, "conduction": 7.84}}, "r²SCAN": {"orthorhombic Hf₀.₅Zr₀.₅O₂": {"valence": 0.0, "conduction": 4.45}, "amorphous SiO₂": {"valence": -0.58, "conduction": 5.79}}, "G₀W₀ from HSE06, in the bulk crystal, on HSE06's scale, with no like correction to the defect's levels": {"known_error": "G₀W₀'s edges aren't shown to be better than the hybrids'. It has no vertex terms or vibrations, its gap of Si is 1.41 eV, or 26% over the 1.12 measured at room temperature, and a start from r²SCAN made seven crystals' gaps 6 to 15% narrower.", "orthorhombic Hf₀.₅Zr₀.₅O₂": {"valence": -0.77, "conduction": 5.62}}}, "lowest held charges as the Fermi level rises through the gap of orthorhombic Hf₀.₅Zr₀.₅O₂": {"HSE06": ["+2", "0", "−2"], "HISS": ["+2", "0", "−2"], "TASK": ["+2", "+1", "0", "−1", "−2"], "r²SCAN": ["+2", "0", "−2"]}, "charge_transition_levels": [{"charges": "+2/+1", "eV": {"HSE06": 1.3, "HISS": 1.88, "TASK": 0.25, "r²SCAN": 0.35}, "against orthorhombic Hf₀.₅Zr₀.₅O₂": {"in the gap": ["HSE06", "HISS", "TASK", "r²SCAN"]}, "in_HSE06": {"both_charges_can_be_the_lowest": false, "mass_weighted_distortion_angstrom_root_u": 12.0, "note": "The two charges differ in their bonds, so the distortion and any relaxation energy include that rebonding, which may have a barrier.", "from the edges of orthorhombic Hf₀.₅Zr₀.₅O₂, eV": {"over_valence": 1.3, "under_conduction": 4.27}, "from the edges of amorphous SiO₂, eV": {"over_valence": 1.96, "under_conduction": 5.52}, "at the fixed atoms of charge +2": {"vertical_level_eV": 5.37, "relaxation_energy_eV": 4.07}, "eV in a cell of twice the area": 1.32}}, {"charges": "+2/0", "eV": {"HSE06": 1.16, "HISS": 1.68, "TASK": 0.29, "r²SCAN": 0.32}, "against orthorhombic Hf₀.₅Zr₀.₅O₂": {"in the gap": ["HSE06", "HISS", "TASK", "r²SCAN"]}, "in_HSE06": {"both_charges_can_be_the_lowest": true, "mass_weighted_distortion_angstrom_root_u": 9.5, "note": "The two charges differ in their bonds, so the distortion and any relaxation energy include that rebonding, which may have a barrier.", "from the edges of orthorhombic Hf₀.₅Zr₀.₅O₂, eV": {"over_valence": 1.16, "under_conduction": 4.41}, "from the edges of amorphous SiO₂, eV": {"over_valence": 1.81, "under_conduction": 5.66}, "eV in a cell of twice the area": 1.15}}, {"charges": "+1/0", "eV": {"HSE06": 1.01, "HISS": 1.49, "TASK": 0.32, "r²SCAN": 0.29}, "against orthorhombic Hf₀.₅Zr₀.₅O₂": {"in the gap": ["HSE06", "HISS", "TASK", "r²SCAN"]}, "in_HSE06": {"both_charges_can_be_the_lowest": false, "mass_weighted_distortion_angstrom_root_u": 9.0, "note": "The two charges differ in their bonds, so the distortion and any relaxation energy include that rebonding, which may have a barrier.", "from the edges of orthorhombic Hf₀.₅Zr₀.₅O₂, eV": {"over_valence": 1.01, "under_conduction": 4.56}, "from the edges of amorphous SiO₂, eV": {"over_valence": 1.67, "under_conduction": 5.81}, "eV in a cell of twice the area": 0.97}}, {"charges": "0/−1", "eV": {"HSE06": 5.12, "HISS": 5.82, "TASK": 4.88, "r²SCAN": 4.27}, "against orthorhombic Hf₀.₅Zr₀.₅O₂": {"in the gap": ["HSE06", "HISS", "TASK", "r²SCAN"]}, "in_HSE06": {"both_charges_can_be_the_lowest": false, "mass_weighted_distortion_angstrom_root_u": 7.3, "note": "The two charges differ in their bonds, so the distortion and any relaxation energy include that rebonding, which may have a barrier.", "from the edges of orthorhombic Hf₀.₅Zr₀.₅O₂, eV": {"over_valence": 5.12, "under_conduction": 0.45}, "from the edges of amorphous SiO₂, eV": {"over_valence": 5.77, "under_conduction": 1.7}, "at the fixed atoms of charge −1": {"vertical_level_eV": 2.64, "relaxation_energy_eV": 2.48}, "eV in a cell of twice the area": 5.14}}, {"charges": "0/−2", "eV": {"HSE06": 5.01, "HISS": 5.8, "TASK": 4.89, "r²SCAN": 4.25}, "against orthorhombic Hf₀.₅Zr₀.₅O₂": {"in the gap": ["HSE06", "HISS", "TASK", "r²SCAN"]}, "in_HSE06": {"both_charges_can_be_the_lowest": true, "mass_weighted_distortion_angstrom_root_u": 8.7, "note": "The two charges differ in their bonds, so the distortion and any relaxation energy include that rebonding, which may have a barrier.", "from the edges of orthorhombic Hf₀.₅Zr₀.₅O₂, eV": {"over_valence": 5.01, "under_conduction": 0.55}, "from the edges of amorphous SiO₂, eV": {"over_valence": 5.67, "under_conduction": 1.8}, "eV in a cell of twice the area": 5.04}}, {"charges": "−1/−2", "eV": {"HSE06": 4.91, "HISS": 5.78, "TASK": 4.9, "r²SCAN": 4.22}, "against orthorhombic Hf₀.₅Zr₀.₅O₂": {"in the gap": ["HSE06", "HISS", "TASK", "r²SCAN"]}, "in_HSE06": {"both_charges_can_be_the_lowest": false, "mass_weighted_distortion_angstrom_root_u": 2.7, "from the edges of orthorhombic Hf₀.₅Zr₀.₅O₂, eV": {"over_valence": 4.91, "under_conduction": 0.66}, "from the edges of amorphous SiO₂, eV": {"over_valence": 5.56, "under_conduction": 1.91}, "at the fixed atoms of charge −1": {"vertical_level_eV": 5.91, "relaxation_energy_eV": 1.01}, "at the fixed atoms of charge −2": {"vertical_level_eV": 3.52, "relaxation_energy_eV": 1.39}, "eV in a cell of twice the area": 4.93}}], "U = E(q+1) + E(q−1) − 2E(q), in eV, by q": {"+1": {"HSE06": -0.29, "HISS": -0.39, "TASK": 0.07, "r²SCAN": -0.06}, "0": {"HSE06": 4.11, "HISS": 4.34, "TASK": 4.56, "r²SCAN": 3.98}, "−1": {"HSE06": -0.21, "HISS": -0.05, "TASK": 0.01, "r²SCAN": -0.05}}, "charge_states": [{"charge": "+2", "formation_energy_eV": {"HSE06": 2.13, "HISS": 1.34, "r²SCAN": 3.91}, "in_HSE06": {"net_spin_moment_mu_B": 0, "atoms": [{"atom": "Si262", "bonds_angstrom": {"O52": 1.617, "O56": 1.626, "O90": 1.638, "O64": 1.711}, "bond_angles_degrees": [100.5, 102.1, 103.2, 105.2, 116.5, 130.3], "iao_charge": 1.71}, {"atom": "Zr13", "bonds_angstrom": {"O91": 2.004, "O87": 2.015, "O72": 2.117, "O122": 2.131, "O110": 2.133, "O112": 2.196}, "iao_charge": 1.59, "iao_charge_in_the_clean_stack": 1.6}, {"atom": "O64", "bonds_angstrom": {"O74": 1.435, "Si262": 1.711}, "bond_angles_degrees": [112.5], "iao_charge": -0.45, "iao_charge_in_the_clean_stack": -0.79}, {"atom": "Zr22", "bonds_angstrom": {"O51": 1.975, "O61": 2.04, "O54": 2.071, "O89": 2.227, "O72": 2.287, "O80": 2.287, "O81": 2.407}, "iao_charge": 1.63, "iao_charge_in_the_clean_stack": 1.61}], "new_bonds_angstrom": {"Zr22–O81": 2.41, "O52–Si262": 1.62, "O56–Si262": 1.63, "O64–O74": 1.43, "O64–Si262": 1.71, "O90–Si262": 1.64}, "broken_bonds_angstrom": {"Zr13–O64": 3.58, "Zr22–O64": 3.36}, "largest_move_of_a_host_atom_angstrom": {"within 5 Å": 1.27, "beyond": 0.32}, "localised_orbitals": [{"eV": 5.06, "spin": "both", "filling": 0.0, "share_on_the_near_atoms": 0.39, "largest_shares": {"O74": 0.15, "O64": 0.15, "Zr12": 0.13, "Zr21": 0.1}}], "included_correction_for_periodic_images_eV": -0.1, "near_atoms_angstrom": {"Si262": [-0.07, 0.33, 0.11], "O56": [-1.02, -0.96, 0.38], "O64": [1.15, -0.32, -0.9], "O52": [-0.67, 1.48, -0.87], "O90": [0.03, 1.03, 1.58], "O74": [1.95, 0.69, -1.52], "O80": [1.37, -1.85, 1.36], "O87": [-1.75, -0.75, -2.23], "O66": [2.6, 0.68, 1.22], "Zr24": [-3.0, -0.96, -0.44], "Zr33": [-0.41, -2.15, 2.32], "O71": [-3.22, 0.6, 1.22], "Hf39": [-1.87, 1.26, 2.73], "Hf19": [-1.87, 1.32, -2.7], "O57": [1.18, 3.46, 0.44], "O70": [-2.07, 2.88, 1.02], "Zr22": [1.66, -3.56, -0.13], "O72": [-0.11, -3.62, -1.58], "Zr13": [-0.85, -2.33, -3.09], "O61": [0.02, -3.93, 1.03], "O110": [1.1, -1.66, -3.66], "O89": [2.72, -3.0, -2.01], "O51": [3.51, -3.28, 0.52], "O122": [-1.06, -1.22, -4.89], "O91": [-2.38, -3.47, -3.71], "O54": [1.65, -5.41, -1.06], "O112": [-0.04, -4.01, -4.24], "O81": [2.19, -5.29, 1.45]}}, "change of HSE06's formation energy in a cell of twice the area, eV": 0.02, "higher_forms_without_the_electronic_search": {"HSE06": [{"eV_higher": 0.07, "net_spin_moment_mu_B": 0, "new_bonds_angstrom": {"Zr22–O81": 2.35, "O52–Si262": 1.68, "O56–Si262": 1.71, "O64–O74": 1.44, "O64–Si262": 1.84, "O66–Si262": 1.8, "O90–Si262": 1.73}, "broken_bonds_angstrom": {"Zr13–O64": 3.32, "Zr22–O64": 3.4}}], "r²SCAN": [{"eV_higher": 0.04, "net_spin_moment_mu_B": 0, "new_bonds_angstrom": {"Zr22–O81": 2.37, "O52–Si262": 1.69, "O56–Si262": 1.71, "O64–O74": 1.47, "O64–Si262": 1.84, "O66–Si262": 1.8, "O90–Si262": 1.73}, "broken_bonds_angstrom": {"Zr13–O64": 3.3, "Zr22–O64": 3.36}}, {"eV_higher": 0.08, "net_spin_moment_mu_B": 0, "new_bonds_angstrom": {"O52–O90": 1.5, "O52–Si262": 1.69, "O56–Si262": 1.63, "O64–Si262": 1.62, "O80–Si262": 1.65}, "broken_bonds_angstrom": {"Hf19–O52": 3.66, "Zr23–O52": 2.85}}, {"eV_higher": 0.12, "net_spin_moment_mu_B": 0, "new_bonds_angstrom": {"Zr22–O81": 2.53, "O52–Si262": 1.61, "O56–Si262": 1.64, "O64–O80": 1.49, "O64–Si262": 1.72, "O90–Si262": 1.64}, "broken_bonds_angstrom": {"Zr13–O64": 3.9, "Hf17–O64": 3.07, "Hf46–O98": 2.86}}, {"eV_higher": 0.43, "net_spin_moment_mu_B": 0, "new_bonds_angstrom": {"Zr22–O81": 2.49, "O52–Si262": 1.66, "O56–Si262": 1.75, "O64–O80": 1.48, "O64–Si262": 1.95, "O66–Si262": 1.81, "O90–Si262": 1.7}, "broken_bonds_angstrom": {"Zr13–O64": 3.72, "Hf17–O64": 3.11}}]}}, {"charge": "+1", "formation_energy_eV": {"HSE06": 3.43, "HISS": 3.22, "r²SCAN": 4.26}, "in_HSE06": {"net_spin_moment_mu_B": 1, "atoms": [{"atom": "Si262", "bonds_angstrom": {"O52": 1.618, "O64": 1.623, "O56": 1.629, "O87": 1.7}, "bond_angles_degrees": [97.3, 98.5, 99.8, 110.0, 112.7, 130.6], "iao_charge": 1.7}, {"atom": "O90", "bonds_angstrom": {"Hf39": 2.041, "Zr32": 2.155}, "bond_angles_degrees": [141.2], "iao_charge": -0.55, "iao_charge_in_the_clean_stack": -0.8}, {"atom": "O128", "bonds_angstrom": {"Hf48": 2.124, "Hf39": 2.146, "Zr43": 2.21}, "bond_angles_degrees": [102.3, 121.1, 136.6], "iao_charge": -0.7, "iao_charge_in_the_clean_stack": -0.8}], "new_bonds_angstrom": {"O52–Si262": 1.62, "O56–Si262": 1.63, "O64–Si262": 1.62, "O87–Si262": 1.7}, "largest_move_of_a_host_atom_angstrom": {"within 5 Å": 0.39, "beyond": 0.12}, "hirshfeld_spins": {"O90": 0.63, "O128": 0.31}, "hyperfine_couplings_MHz": [{"atom": "O90", "isotope": "O-17", "isotropic": -46.1, "principal_values": [-257.5, 58.6, 60.6]}, {"atom": "O128", "isotope": "O-17", "isotropic": -58.3, "principal_values": [-168.9, -3.5, -2.5]}, {"atom": "O145", "isotope": "O-17", "isotropic": -5.2, "principal_values": [-12.1, -1.7, -1.7]}, {"atom": "Zr32", "isotope": "Zr-91", "isotropic": 9.2, "principal_values": [8.4, 9.2, 10.2]}], "localised_orbitals": [{"eV": 2.58, "spin": "down", "filling": 0.0, "share_on_the_near_atoms": 0.58, "largest_shares": {"O90": 0.56, "O128": 0.28}}], "included_correction_for_periodic_images_eV": -0.02, "near_atoms_angstrom": {"Si262": [-0.31, -0.32, -0.84], "O56": [-1.11, -0.94, 0.44], "O52": [-0.46, 1.29, -0.95], "O64": [0.91, -1.3, -1.26], "O90": [-0.03, 1.23, 2.13], "O87": [-1.43, -0.72, -2.06], "O80": [1.33, -1.82, 1.39], "O66": [2.5, 0.69, 1.23], "O74": [2.25, 0.82, -1.8], "Zr33": [-0.46, -2.14, 2.3], "Zr24": [-3.13, -1.03, -0.33], "Zr22": [1.54, -3.19, -0.31], "Hf39": [-1.99, 1.23, 2.69], "Hf19": [-1.86, 1.35, -2.76], "O71": [-3.35, 0.55, 1.26], "O70": [-2.12, 2.8, 0.97], "O57": [1.16, 3.45, 0.47], "Zr32": [1.76, 2.43, 2.27], "O128": [-0.59, 1.5, 4.3], "Hf48": [0.69, 0.25, 5.45], "Zr43": [-0.79, 3.65, 4.74]}}, "change of HSE06's formation energy in a cell of twice the area, eV": 0.03, "higher_forms_without_the_electronic_search": {"r²SCAN": [{"eV_higher": 0.19, "net_spin_moment_mu_B": 1, "new_bonds_angstrom": {"O52–Si262": 1.63, "O64–Si262": 1.65, "O66–Si262": 1.66, "O74–Si262": 1.69}}, {"eV_higher": 0.23, "net_spin_moment_mu_B": 1, "new_bonds_angstrom": {"O52–Si262": 1.64, "O56–Si262": 1.66, "O64–Si262": 1.69, "O90–Si262": 1.68}, "broken_bonds_angstrom": {"Zr13–O64": 3.23}}, {"eV_higher": 0.26, "net_spin_moment_mu_B": 1, "new_bonds_angstrom": {"O52–Si262": 1.64, "O56–Si262": 1.66, "O64–Si262": 1.69, "O90–Si262": 1.68}, "broken_bonds_angstrom": {"Zr13–O64": 3.38}}, {"eV_higher": 0.43, "net_spin_moment_mu_B": 1, "new_bonds_angstrom": {"O52–Si262": 1.69, "O56–Si262": 1.77, "O64–Si262": 1.82, "O66–Si262": 1.83, "O90–Si262": 1.76}, "broken_bonds_angstrom": {"Zr13–O64": 3.23}}]}}, {"charge": "0", "formation_energy_eV": {"HSE06": 4.44, "HISS": 4.7, "r²SCAN": 4.55}, "in_HSE06": {"net_spin_moment_mu_B": 0, "atoms": [{"atom": "Si262", "bonds_angstrom": {"O52": 1.652, "O56": 1.665, "O64": 1.69, "O90": 1.714}, "bond_angles_degrees": [95.9, 97.3, 97.4, 110.8, 114.3, 140.1], "iao_charge": 1.68}, {"atom": "Zr13", "bonds_angstrom": {"O87": 2.0, "O91": 2.012, "O72": 2.105, "O110": 2.124, "O122": 2.144, "O112": 2.208}, "iao_charge": 1.59, "iao_charge_in_the_clean_stack": 1.6}, {"atom": "O64", "bonds_angstrom": {"Si262": 1.69, "Zr22": 2.185, "Hf17": 2.473}, "bond_angles_degrees": [94.3, 124.8, 136.6], "iao_charge": -0.87, "iao_charge_in_the_clean_stack": -0.79}], "new_bonds_angstrom": {"O52–Si262": 1.65, "O56–Si262": 1.67, "O64–Si262": 1.69, "O90–Si262": 1.71}, "broken_bonds_angstrom": {"Zr13–O64": 3.05}, "largest_move_of_a_host_atom_angstrom": {"within 5 Å": 0.6, "beyond": 0.13}, "included_correction_for_periodic_images_eV": 0.0, "near_atoms_angstrom": {"Si262": [0.0, 0.0, 0.0], "O52": [-0.56, 1.24, -0.93], "O56": [-1.17, -1.09, 0.47], "O64": [0.93, -1.07, -0.92], "O90": [0.06, 0.85, 1.49], "O80": [1.32, -1.82, 1.47], "O66": [2.63, 0.63, 1.21], "O87": [-1.82, -0.82, -2.24], "O74": [2.28, 0.88, -1.77], "Zr24": [-3.04, -0.99, -0.44], "Zr33": [-0.47, -2.21, 2.36], "Hf39": [-1.83, 1.19, 2.65], "Zr22": [1.52, -3.07, -0.28], "Hf19": [-1.83, 1.27, -2.7], "O71": [-3.26, 0.57, 1.22], "O70": [-2.06, 2.81, 1.01], "O57": [1.18, 3.41, 0.42], "Hf17": [2.7, -0.89, -2.64], "Zr13": [-0.79, -2.29, -3.12], "O72": [-0.2, -3.64, -1.62], "O110": [1.13, -1.7, -3.8], "O122": [-1.05, -1.16, -4.92], "O91": [-2.35, -3.42, -3.7], "O112": [-0.02, -4.03, -4.25]}}, "change of HSE06's formation energy in a cell of twice the area, eV": 0.0, "higher_forms_without_the_electronic_search": {"HSE06": [{"eV_higher": 0.09, "net_spin_moment_mu_B": 0, "new_bonds_angstrom": {"O52–Si262": 1.71, "O56–Si262": 1.77, "O64–Si262": 1.81, "O66–Si262": 1.8, "O90–Si262": 1.87}, "broken_bonds_angstrom": {"Zr13–O64": 2.97}}], "r²SCAN": [{"eV_higher": 0.07, "net_spin_moment_mu_B": 0, "new_bonds_angstrom": {"O52–Si262": 1.71, "O56–Si262": 1.77, "O64–Si262": 1.81, "O66–Si262": 1.8, "O90–Si262": 1.87}, "broken_bonds_angstrom": {"Zr13–O64": 2.95}}, {"eV_higher": 0.15, "net_spin_moment_mu_B": 0, "new_bonds_angstrom": {"O52–Si262": 1.62, "O56–Si262": 1.63, "O64–Si262": 1.63, "O87–Si262": 1.71}}, {"eV_higher": 0.25, "net_spin_moment_mu_B": 0, "new_bonds_angstrom": {"O52–Si262": 1.64, "O56–Si262": 1.68, "O66–Si262": 1.7, "O90–Si262": 1.68}}, {"eV_higher": 0.36, "net_spin_moment_mu_B": 0, "new_bonds_angstrom": {"O52–Si262": 1.64, "O64–Si262": 1.65, "O66–Si262": 1.66, "O74–Si262": 1.7}}]}}, {"charge": "−1", "formation_energy_eV": {"HSE06": 9.56, "HISS": 10.53, "r²SCAN": 8.82}, "in_HSE06": {"net_spin_moment_mu_B": 1, "atoms": [{"atom": "Si262", "bonds_angstrom": {"O52": 1.666, "O56": 1.682, "O90": 1.704}, "bond_angles_degrees": [99.3, 101.8, 108.1], "iao_charge": 1.26}], "new_bonds_angstrom": {"O52–Si262": 1.67, "O56–Si262": 1.68, "O90–Si262": 1.7}, "largest_move_of_a_host_atom_angstrom": {"within 5 Å": 0.3, "beyond": 0.08}, "hirshfeld_spins": {"Si262": 0.55}, "hyperfine_couplings_MHz": [{"atom": "Si262", "isotope": "Si-29", "isotropic": -1654.8, "principal_values": [-1775.9, -1594.6, -1593.8]}, {"atom": "O52", "isotope": "O-17", "isotropic": -66.8, "principal_values": [-88.2, -56.5, -55.6]}, {"atom": "O90", "isotope": "O-17", "isotropic": -54.9, "principal_values": [-71.8, -46.8, -45.9]}, {"atom": "O64", "isotope": "O-17", "isotropic": -45.6, "principal_values": [-56.0, -40.4, -40.3]}], "localised_orbitals": [{"eV": 3.13, "spin": "up", "filling": 1.0, "share_on_the_near_atoms": 0.9, "largest_shares": {"Si262": 0.49, "O52": 0.07}}], "included_correction_for_periodic_images_eV": 0.02, "near_atoms_angstrom": {"Si262": [0.02, 0.27, 0.19], "O56": [-1.12, -0.92, 0.5], "O52": [-0.66, 1.37, -0.87], "O90": [-0.05, 1.11, 1.67], "O64": [0.9, -1.56, -1.5], "O80": [1.31, -1.75, 1.36], "O74": [2.22, 0.8, -1.76], "O66": [2.59, 0.68, 1.26], "O87": [-1.79, -0.84, -2.24], "Zr33": [-0.46, -2.17, 2.29], "Zr24": [-3.0, -1.01, -0.43], "Hf19": [-1.84, 1.24, -2.69], "Zr22": [1.52, -3.15, -0.4], "Hf39": [-1.91, 1.24, 2.71], "O71": [-3.3, 0.59, 1.26], "O57": [1.16, 3.44, 0.44], "O70": [-2.13, 2.86, 1.02]}}, "change of HSE06's formation energy in a cell of twice the area, eV": 0.02, "higher_forms_without_the_electronic_search": {"HSE06": [{"eV_higher": 0.1, "net_spin_moment_mu_B": 1, "new_bonds_angstrom": {"Zr13–O60": 2.71, "O52–Si262": 1.63, "O56–Si262": 1.64, "O64–Si262": 1.62, "O87–Si262": 1.68}, "broken_bonds_angstrom": {"Zr13–O64": 3.06}}], "r²SCAN": [{"eV_higher": 0.09, "net_spin_moment_mu_B": 1, "new_bonds_angstrom": {"O52–Si262": 1.68, "O56–Si262": 1.7, "O64–Si262": 1.74}}, {"eV_higher": 0.14, "net_spin_moment_mu_B": 1, "new_bonds_angstrom": {"Zr13–O60": 2.71, "O52–Si262": 1.63, "O56–Si262": 1.64, "O64–Si262": 1.62, "O87–Si262": 1.69}, "broken_bonds_angstrom": {"Zr13–O64": 3.08}}, {"eV_higher": 0.25, "net_spin_moment_mu_B": 1, "new_bonds_angstrom": {"O52–Si262": 1.71, "O56–Si262": 1.77, "O64–Si262": 1.81, "O66–Si262": 1.84, "O90–Si262": 1.84}, "broken_bonds_angstrom": {"Zr13–O64": 2.94}}, {"eV_higher": 0.35, "net_spin_moment_mu_B": 1, "new_bonds_angstrom": {"Zr23–O90": 2.73, "Zr24–O82": 2.78, "O52–Si262": 1.67, "O56–Si262": 1.68, "O64–Si262": 1.7, "O66–Si262": 1.71}, "broken_bonds_angstrom": {"Zr13–O64": 2.83}}]}}, {"charge": "−2", "formation_energy_eV": {"HSE06": 14.47, "HISS": 16.3, "r²SCAN": 13.04}, "in_HSE06": {"net_spin_moment_mu_B": 0, "atoms": [{"atom": "Si262", "bonds_angstrom": {"O52": 1.752, "O56": 1.809, "O90": 1.83}, "bond_angles_degrees": [91.6, 96.6, 99.6], "iao_charge": 0.78}], "new_bonds_angstrom": {"O52–Si262": 1.75, "O56–Si262": 1.81, "O90–Si262": 1.83}, "largest_move_of_a_host_atom_angstrom": {"within 5 Å": 0.5, "beyond": 0.15}, "localised_orbitals": [{"eV": 3.9, "spin": "both", "filling": 1.0, "share_on_the_near_atoms": 0.91, "largest_shares": {"Si262": 0.5}}], "included_correction_for_periodic_images_eV": 0.06, "near_atoms_angstrom": {"Si262": [0.18, 0.33, 0.13], "O56": [-1.11, -0.87, 0.55], "O52": [-0.75, 1.44, -0.85], "O90": [-0.06, 1.21, 1.72], "O64": [0.92, -1.63, -1.57], "O80": [1.36, -1.79, 1.38], "O87": [-1.76, -0.83, -2.24], "O74": [2.3, 0.79, -1.87], "Zr24": [-2.94, -1.0, -0.41], "Zr33": [-0.45, -2.14, 2.25], "O66": [2.73, 0.69, 1.39], "Hf19": [-1.83, 1.26, -2.67], "Hf39": [-1.89, 1.24, 2.69], "Zr22": [1.53, -3.17, -0.41], "O71": [-3.32, 0.62, 1.28], "O57": [1.15, 3.47, 0.45], "O70": [-2.16, 2.89, 1.01]}}, "change of HSE06's formation energy in a cell of twice the area, eV": 0.05, "higher_forms_without_the_electronic_search": {"r²SCAN": [{"eV_higher": 0.18, "net_spin_moment_mu_B": 0, "new_bonds_angstrom": {"O52–Si262": 1.65, "O56–Si262": 1.69, "O90–Si262": 1.68}}]}}], "to_add_to_HSE06's_formation_energies_eV": {"with Si from amorphous SiO₂ that is in equilibrium with the element O": 8.58}, "charges_tried_and_not_held": {"r²SCAN": {"+4": "a hole lay in the stack's own filled states, wholly or in part", "+3": "the charge or a change of bonds went elsewhere in the stack"}}, "agreement_of_the_functionals": {"formation_energies_of_one_sign": "5 of 5"}, "run_times": ["r²SCAN relaxation in our DFT code, 31 runs (261 atoms): 146 to 4,559 s each on 16 vCPUs (AMD EPYC, Intel Xeon, Intel Xeon 6975P-C).", "search of the defect's forms with the learned potential PET-MAD, 2 runs (261 atoms): 249 to 321 s each on 16 vCPUs (AMD EPYC).", "r²SCAN single point with a search for lower states in our DFT code, 4 runs (261 atoms): 239 to 953 s each on 16 vCPUs (AMD EPYC, Intel Xeon, Intel Xeon 6975P-C).", "r²SCAN rough single points on the proposed forms in our DFT code, 3 runs (261 atoms): 91 to 409 s each on 16 vCPUs (AMD EPYC, Intel Xeon).", "relaxations with a learned potential, and not DFT, 8 runs (261 atoms): 5 to 17 s each on one shared H100.", "r²SCAN relaxation in our DFT code, 3 runs (261 atoms): 19 to 22 s each on one H100.", "r²SCAN single point with a search for lower states in our DFT code, 2 runs (261 atoms): 18 to 20 s each on one H100.", "HSE06 relaxation in our DFT code (261 atoms): 552 s on 16 vCPUs (AMD EPYC).", "HSE06 single point with a search for lower states in our DFT code (261 atoms): 51 s on one H200.", "HSE06 relaxation in our DFT code, 13 runs (261 to 522 atoms): 20 to 121 s each on one H100.", "HSE06 single point with a search for lower states in our DFT code, 10 runs (261 atoms): 44 to 113 s each on one H100.", "HISS single point with a search for lower states in our DFT code, 6 runs (261 atoms): 70 to 81 s each on one H100.", "TASK single point with a search for lower states in our DFT code, 5 runs (261 atoms): 16 to 26 s each on one H100.", "TASK single point with a search for lower states in our DFT code (261 atoms): 261 s on 16 vCPUs (AMD EPYC).", "HSE06 relaxation in our DFT code (522 atoms): 51 s on one H200."]}